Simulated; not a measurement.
{"formula": "Li4CrWPo2O12", "space_group": "P1", "property": "relaxed structure and formation energy", "method": {"name": "r²SCAN", "program": "our DFT code", "known_error": "On oxides and halides in our tests, it missed measured formation enthalpies by 0.07 eV per atom and volumes by 1% on average."}, "notes": ["DFT took every step of the relaxation. No distortion of lower symmetry was looked for, except any that an order of spins or orbitals brings, so the crystal may be unstable against one.", "The values with spin–orbit coupling rest on a further run, with no atom moved. All the others leave it out. In our tests on six compounds, our DFT code and VASP differed by 0.01 eV per atom on average in the coupling's effect on the formation energy.", "The hull is built from a list of measured and predicted phases of these elements, in the same method. Most of those were relaxed by a learned potential and then loosely by DFT, which in a few left the potential's cell as it was.", "In our tests the cohesive energies of 22 transition metals missed by 0.4 eV per atom on average, and a compound carries its elements' errors in proportion.", "Without spin–orbit coupling, which lowers free atoms of Tl, Pb, Bi and Po, the cohesive energy is too high.", "The density takes Po's mass number as 209.", "A label such as Li1 counts that element's sites, in the structure's order.", "Nearly all the compounds of Po from which the hull is built are copies of like elements' compounds, so a missing competing phase is likelier than usual.", "Polonium has no stable isotope, so this crystal is radioactive."], "caution": "Some of these results are doubtful; see the notes after them.", "structure": {"cell": {"a": 5.12, "b": 5.836, "c": 7.921, "alpha": 101.45, "beta": 90.87, "gamma": 90.59}, "sites": [["Li", "1a", 0, 0, 0], ["Li", "1a", 0.0052, 0.0052, 0.4892], ["Li", "1a", 0.4739, 0.574, 0.9897], ["Li", "1a", 0.4905, 0.7364, 0.4174], ["Cr", "1a", -0.014, 0.6161, 0.184], ["W", "1a", 0.4827, 0.1031, 0.7301], ["Po", "1a", -0.0178, 0.5715, 0.7022], ["Po", "1a", 0.5073, 0.1216, 0.2352], ["O", "1a", 0.1222, 0.6688, 0.944], ["O", "1a", 0.1835, 0.2696, 0.6284], ["O", "1a", 0.1517, 0.982, 0.2502], ["O", "1a", 0.301, 0.8296, 0.6212], ["O", "1a", 0.2884, 0.5422, 0.2254], ["O", "1a", 0.3405, 0.1387, 0.9389], ["O", "1a", 0.6311, 0.0748, 0.4726], ["O", "1a", 0.6347, 0.4173, 0.7745], ["O", "1a", 0.6968, 0.8303, 0.1116], ["O", "1a", 0.8469, 0.3753, 0.0867], ["O", "1a", 0.7832, 0.9653, 0.7725], ["O", "1a", 0.8548, 0.6552, 0.3767]], "relaxed_in": "r²SCAN", "before_relaxation": {"source": "a guess, made by putting other elements into another crystal's structure, with its cell estimated from like compounds, by learned potentials and a fit to DFT's volumes", "space_group": "P1", "cell": {"a": 5.229, "b": 5.746, "c": 7.843, "alpha": 97.76, "beta": 90.29, "gamma": 90.16}, "sites": [["Li", "1a", 0, 0, 0], ["Li", "1a", 0.0022, 0.0119, 0.4621], ["Li", "1a", 0.4972, 0.5521, 0.991], ["Li", "1a", 0.5087, 0.6605, 0.4031], ["Cr", "1a", 0.0052, 0.5921, 0.1914], ["W", "1a", 0.5018, 0.1033, 0.6978], ["Po", "1a", 0.0025, 0.5915, 0.6911], ["Po", "1a", 0.5073, 0.1087, 0.1957], ["O", "1a", 0.1271, 0.6212, 0.9389], ["O", "1a", 0.1871, 0.2739, 0.6209], ["O", "1a", 0.2031, 0.924, 0.2498], ["O", "1a", 0.3189, 0.7966, 0.6227], ["O", "1a", 0.3339, 0.4196, 0.2426], ["O", "1a", 0.3717, 0.1053, 0.9398], ["O", "1a", 0.6325, 0.1055, 0.445], ["O", "1a", 0.6651, 0.4213, 0.7552], ["O", "1a", 0.693, 0.807, 0.1294], ["O", "1a", 0.8055, 0.2877, 0.1197], ["O", "1a", 0.8128, 0.931, 0.7541], ["O", "1a", 0.8815, 0.6269, 0.4442]]}}, "values": {"formation_energy_eV_per_atom": -1.814, "energy_above_hull_meV_per_atom": 110, "cohesive_energy_eV_per_atom": 4.62, "band_gap_eV": 1.57, "gap_is_direct": false, "least_direct_gap_eV": 1.65, "density_g_per_cm3": 6.26, "volume_Å3_per_atom": 11.59, "magnetic_order": "none", "formation_energy_with_spin_orbit_eV_per_atom": -1.751, "band_gap_with_spin_orbit_eV": 1.54, "least_direct_gap_with_spin_orbit_eV": 1.61, "dimensions_of_bonding": 3, "is_polar": true, "nearest_neighbours_Å": {"Cr–O": 1.61, "W–O": 1.79, "Li–O": 1.88, "Po–O": 2.0}, "neighbours": {"Li1": "6 O at 2.00 to 2.31 Å [LiO₆ octahedron, uneven bonds, angles 76 to 102°]", "Li2": "6 O (5 at 1.92 to 2.20 and 1 at 2.58 Å) [LiO₆ octahedron, uneven bonds, angles 71 to 109°]", "Li3": "6 O (4 at 1.94 to 2.15 and 2 at 2.44 to 2.57 Å) [LiO₆ octahedron, uneven bonds, angles 73 to 114°]", "Li4": "4 O at 1.88 to 2.06 Å [LiO₄, with angles of 84 to 136°; 2 more O at 2.75 to 2.81 Å]", "Cr": "6 O (3 at 1.61 to 1.66 and 3 at 2.09 to 2.25 Å) [CrO₆ octahedron, uneven bonds, angles 74 to 105°]", "W": "6 O at 1.79 to 2.16 Å [WO₆ octahedron, uneven bonds, angles 81 to 99°]", "Po1": "6 O (3 at 2.01 to 2.12, 2 at 2.39 to 2.49 and 1 at 2.79 Å) [PoO₆ octahedron, uneven bonds, angles 71 to 103°]", "Po2": "6 O (3 at 2.00 to 2.05 and 3 at 2.51 to 2.72 Å)", "O1, O3 and O9": "2 Li at 1.94 to 2.14 Å, 1 Po at 2.00 to 2.05 Å and 1 Cr at 2.09 to 2.25 Å", "O2 and O8": "1 Li at 1.92 to 1.96 Å, 1 Po at 2.04 to 2.12 Å and 1 W at 1.95 to 2.06 Å", "O4": "2 Li at 1.88 and 2.20 Å, 1 W at 1.89 Å and 1 Po at 2.39 Å", "O5": "1 Cr at 1.66 Å, 2 Li at 1.98 and 2.15 Å and 1 Po at 2.72 Å", "O6 and O11": "1 W at 1.79 to 1.80 Å, 2 Li (1 at 2.02 to 2.08 and 1 at 2.57 to 2.58 Å) and 1 Po at 2.49 to 2.51 Å", "O7": "2 Li at 1.97 and 2.06 Å, 1 Po at 2.05 Å and 1 W at 2.16 Å", "O10": "1 Cr at 1.61 Å, 2 Li at 2.31 and 2.44 Å and 1 Po at 2.70 Å", "O12": "1 Cr at 1.65 Å, 2 Li at 1.94 and 2.19 Å and 1 Po at 2.79 Å"}, "shortest_distances_of_other_pairs_Å": {"Li–Po": 2.9, "Li–Cr": 2.91, "Li–W": 2.94, "Li–Li": 2.95, "W–Po": 3.76, "Cr–Po": 3.77}, "lowest_mixture_of_other_formulas": [{"formula": "Li2CrO4", "space_group": "R-3", "share_of_atoms": 0.35, "formation_energy_eV_per_atom": -2.143, "structure_is_from": "the Materials Project"}, {"formula": "Li2WO4", "space_group": "R-3", "share_of_atoms": 0.35, "formation_energy_eV_per_atom": -2.422, "structure_is_from": "the Materials Project"}, {"formula": "PoO2", "space_group": "Pbca", "share_of_atoms": 0.3, "formation_energy_eV_per_atom": -1.09, "structure_is_by_analogy": true}], "energy_above_that_mixture_meV_per_atom": 110}, "notes_on_the_results": {"notes": ["The crystal's relaxation moved far from the starting structure.", "Through its 4 to 6 O, each Li shares faces with 0 to 1 Cr and 0 to 1 Po, edges with 0 to 1 Li, 0 to 2 Cr, 0 to 2 W and 0 to 3 Po, and corners with 2 to 6 Li (Li–O–Li 92 to 136°), 0 to 2 Cr, 0 to 2 W and 0 to 4 Po. Through its 6 O, Cr shares a face with 1 Li, edges with 3 Li, and corners with 3 Li and 6 Po. Through its 6 O, W shares edges with 4 Li, and corners with 2 Li and 6 Po. Through its 6 O, Po1 shares a face with 1 Li, an edge with 1 Li, and corners with 5 Li, 2 Cr and 4 W. Through its 6 O, Po2 shares a face with 1 Li, edges with 2 Li, and corners with 5 Li, 4 Cr and 2 W.", "The formation energy is relative to bcc Li, antiferromagnetic bcc Cr, bcc W, simple cubic Po and O₂ molecules.", "The PoO₂ in the mixture lies 73 meV per atom below a measured form, which is in space group Fm-3m (COD 1534201).", "No moments survive from a start with parallel spins. The first, coarse run had moments, which died in the relaxation.", "The band gap is indirect, from the zone-boundary point k = (0, 0.5, 0) to a point near k = (0.4, 0.3, 0.09). The least direct gap lies at a point near k = (0.21, 0.3, 0.04). Here k is in the reciprocal axes of the conventional cell.", "Spin–orbit coupling narrows the gap in r²SCAN little, if at all. In our tests on such compounds of Pb, Bi or Po, that gap was typically 20 to 30% narrower than HSE06's, which may itself be too wide."]}, "run_times": {"relaxation_and_ground_state": ["Our DFT code, r²SCAN single point, 2 runs (20 atoms): 32 s (48 k-points, spin-polarised) and 34 s (192 k-points) on 16 vCPUs (Intel Xeon).", "Our DFT code, r²SCAN single point (20 atoms, 32 k-points): 69 s on 4 vCPUs (Intel Xeon).", "Our DFT code, r²SCAN relaxation, with its SCF unconverged (20 atoms, 168 k-points, spin-polarised, 6 steps): 21 min on 16 vCPUs (Intel Xeon).", "Our DFT code, r²SCAN relaxation (20 atoms, 168 k-points, spin-polarised, 34 steps): 64 min on 32 vCPUs (Intel Xeon).", "Our DFT code, r²SCAN relaxation (20 atoms, 168 k-points, spin-polarised, 30 steps): 55 min on 16 vCPUs (Intel Xeon).", "Our DFT code, r²SCAN single point with band energies, 3 runs (20 atoms, 48 k-points): from 27 s (bands at 90 k-points) to 44 s (bands at 146 k-points) on 16 vCPUs (Intel Xeon), summing to 98 s.", "Our DFT code, r²SCAN+SOC single point with band energies (20 atoms, 32 k-points, bands at 13 k-points): 2.0 min on 16 vCPUs (Intel Xeon).", "Together these used 55 vCPU-hours."]}}